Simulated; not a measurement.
{"material": "amorphous ZrO₂", "defect": "interstitial Br", "method": "These results are calculated by density functional theory, in the hybrid HSE06 unless a key names another functional. The film is modelled by 6 periodic cells, with no surface, which were chosen from 12 for a low energy and a wide gap. First the learned potential PET-MAD-S 1.6 quenched them from the melt at about 70 K/ps, with springs to keep hot anions from pairing. r²SCAN then aged each by keeping whichever of over 100 local disturbances lowered it, and r²SCAN+rVV10 relaxed it to zero stress. Plain r²SCAN then relaxed its atoms once more. Each site is a random hollow of a cell. The film only relaxes about the defect, and isn't melted or annealed with it, so an impurity that was there during growth may be bonded otherwise. The search can move the defect by a bond or more, and to another place at each charge. Our plane-wave PAW DFT code relaxed each charge at fixed volume and spin, first in r²SCAN (500 eV) from distorted starts and from the neighbouring charges' structures, and then in HSE06 (450 eV) from the best of those, at Γ. Spin–orbit coupling and zero-point motion are left out. Charged cells have Kumagai and Oba's correction, and vertical levels that of Gake et al., both in our own code, with the film's dielectric constants from perturbation theory in r²SCAN, at Γ in one to three of its cells.", "known_error": "In our tests, mostly on vacancies, H and main-group guests in oxides and nitrides, a site's thermodynamic level in HSE06 moved by 0.05 eV in VASP at the same structures (root mean square), by 0.2 in a cell four times as large, and by 0.2 with 60% more starts, which moved a mean of six sites by 0.1. Most hardly moved, and a few by 1 eV or more. Those starts moved HSE06's vertical levels by 0.4 eV, and formation energies in both HSE06 and r²SCAN by 0.2, apart from two sites in Si₃N₄. Where we compared them, HSE06's gaps of such cells lay from about 1.5 eV under measured ones (SiO₂ and AlN) to about 1 over (Nb₂O₅), so whether a level near an edge is in a real film's gap isn't settled.", "check_against_measurements": "In HSE06, eleven vertical levels in amorphous oxides were 0.9 eV from measured absorption, photoemission and detrapping energies (root mean square), which misses our bar of 0.6, though an absorption also has the attraction that these leave out. The error in a change was 1.2 eV, against 2.1 for predicting none. HSE06's thermodynamic levels in two silicate glasses failed against redox potentials in melts: under 80% of pairs were in order, and changes were worse than predicting none. A melt compensates each charge and these cells don't, and the errors follow the defect's charge, by about 1 eV for each unit.", "definitions": "A level is the Fermi level at which two relaxed charges are equal in energy, whatever barrier lies between them. A vertical level keeps the atoms of its first charge, and has no attraction between electron and hole. Each method's edges are its own highest filled and lowest empty levels of the same cell with nothing added. They can be tail states, and they and the film's own traps can lie on the miscoordinated atoms that a fast quench leaves. U is the level at which a charge gains an electron less that at which it loses one. It is given only at sites where every carrier is on or beside the defect, so its mean needn't be the difference of the mean levels. A carrier counts as spread if under about half of it lies in a sphere of 15 atoms' volume. So small a cell can't hold a shallow, hydrogen-like state. A state with no unpaired electron is spin-restricted. Each method has its own state of each charge, which is the lowest that it found, except that one with a spread carrier has to be 0.7 eV lower to count, and one with a carrier trapped elsewhere 0.5 eV. Charges that weren't tried can be lower, as the film itself can trap further carriers. A bond is any contact within 0.45 Å of the covalent radii's sum that no third atom bridges at over 80°. Formation energies have the Fermi level at the method's own valence edge, and exchange atoms with solid Br₂. They leave out what the glass itself gained, where undoing the defect shows a gain. An atom's spin or share is that in its Voronoi cell.", "charges_tried": ["+1", "0", "−1"], "site": "1 of 6", "place_angstrom": [9.95, 4.59, 9.97], "the_host_cells_atoms_by_number_of_bonds_in_r2scan": {"O": {"2": 1, "3": 48, "4": 23}, "Zr": {"5": 1, "6": 12, "7": 23}}, "structure_before_relaxing_made_from_the_r2scan_host": {"lattice_angstrom": [[10.781, -0.243, 0.271], [-0.239, 11.402, 0.036], [0.272, 0.034, 10.858]], "positions_angstrom": {"O1": [11.08, 0.84, 10.55], "O2": [0.97, 1.37, 7.25], "O3": [10.12, 6.13, 8.56], "O4": [5.57, 4.63, 1.1], "O5": [1.54, 9.35, 1.35], "O6": [9.0, 8.12, 9.72], "O7": [5.75, 11.24, 7.45], "O8": [2.54, 5.81, 5.42], "O9": [9.94, 6.13, 0.72], "O10": [10.01, 3.56, 1.99], "O11": [0.52, 10.02, 9.43], "O12": [8.1, 4.27, 5.64], "O13": [11.04, 8.69, 3.85], "O14": [5.45, 4.95, 3.89], "O15": [10.36, 9.97, 7.36], "O16": [4.99, 7.62, 0.93], "O17": [-0.52, 7.84, 6.15], "O18": [5.62, 1.86, 1.36], "O19": [8.41, 4.07, 10.84], "O20": [6.07, 11.73, 3.92], "O21": [2.15, 5.17, 8.2], "O22": [10.06, 2.67, 4.63], "O23": [7.68, 6.67, 6.72], "O24": [0.89, 3.88, 10.21], "O25": [4.41, 1.62, 6.08], "O26": [2.54, 5.73, 0.32], "O27": [3.29, 10.88, 4.7], "O28": [9.12, -0.2, 4.6], "O29": [1.23, 0.35, 2.14], "O30": [2.76, -0.11, 10.47], "O31": [3.28, 3.02, 0.6], "O32": [5.83, 7.79, 3.59], "O33": [5.27, 1.02, 9.83], "O34": [-0.43, 5.56, 4.37], "O35": [0.93, 6.89, 2.11], "O36": [8.14, 5.87, 2.97], "O37": [4.39, 6.22, 8.71], "O38": [1.71, 8.08, 8.19], "O39": [9.53, 9.22, 1.45], "O40": [6.79, 6.54, 9.44], "O41": [3.18, 8.34, 5.77], "O42": [7.19, 1.91, 5.92], "O43": [7.02, 2.24, 8.62], "O44": [8.09, 4.61, 8.17], "O45": [1.83, 4.36, 2.76], "O46": [7.95, 9.43, 6.35], "O47": [5.34, 3.95, 9.29], "O48": [3.11, 2.7, 8.68], "O49": [8.62, 0.52, 7.54], "O50": [9.14, 12.41, 2.06], "O51": [3.34, 8.42, 10.37], "O52": [5.46, 3.86, 6.73], "O53": [7.6, 7.27, 0.99], "O54": [1.35, 13.51, 4.16], "O55": [4.26, 8.84, 8.1], "O56": [7.71, 1.47, 0.09], "O57": [8.6, 8.17, 4.15], "O58": [2.2, 3.26, 6.22], "O59": [4.01, -0.4, 2.04], "O60": [6.9, -1.09, 1.78], "O61": [2.76, 11.06, 7.49], "O62": [4.19, 2.66, 3.62], "O63": [8.66, 10.75, 9.94], "O64": [9.89, 2.33, 8.91], "O65": [3.8, 6.16, 2.57], "O66": [6.35, 9.64, 9.93], "O67": [5.17, 6.74, 6.21], "O68": [7.3, 2.79, 3.3], "O69": [0.91, -0.24, 4.74], "O70": [3.38, 8.62, 3.16], "O71": [10.54, 3.9, 6.92], "O72": [5.75, 9.67, 5.21], "Zr73": [6.19, 6.28, 2.16], "Zr74": [4.95, 2.17, 7.93], "Zr75": [7.76, 9.18, 0.33], "Zr76": [7.16, 0.15, 9.12], "Zr77": [3.02, 6.83, 7.28], "Zr78": [8.75, 6.02, 10.06], "Zr79": [9.77, 7.43, 2.54], "Zr80": [0.27, 10.77, 0.55], "Zr81": [10.62, 0.96, 3.77], "Zr82": [2.57, 9.82, 9.11], "Zr83": [2.13, -1.22, 3.24], "Zr84": [5.73, 3.05, 4.8], "Zr85": [5.13, 9.99, 3.16], "Zr86": [10.4, 0.12, 8.64], "Zr87": [6.22, 5.5, 7.68], "Zr88": [3.86, 4.08, 2.33], "Zr89": [1.07, 3.33, 8.03], "Zr90": [9.64, 2.4, 0.26], "Zr91": [5.27, 7.92, 9.79], "Zr92": [7.38, -0.11, 5.74], "Zr93": [3.96, 6.89, 4.46], "Zr94": [7.01, 7.96, 5.35], "Zr95": [8.51, 2.8, 7.26], "Zr96": [2.76, 7.63, 1.37], "Zr97": [10.51, 8.19, 8.39], "Zr98": [3.4, 4.5, 9.7], "Zr99": [1.14, 4.1, 4.72], "Zr100": [0.68, 5.1, 1.08], "Zr101": [4.07, 1.07, 11.47], "Zr102": [4.12, 10.05, 6.43], "Zr103": [8.82, 4.11, 3.72], "Zr104": [6.63, 3.13, 10.69], "Zr105": [2.4, 1.22, 5.74], "Zr106": [7.3, 1.0, 2.21], "Zr107": [9.49, 5.68, 6.56], "Zr108": [9.9, 9.42, 5.4], "Br109": [9.95, 4.59, 9.97]}}, "gap_in_hse06_ev": 5.28, "gap_in_r2scan_ev": 4.11, "levels": [{"charges": "+1/0", "above_valence_edge_in_hse06_ev": 2.59, "below_conduction_edge_in_hse06_ev": 2.69, "above_valence_edge_in_r2scan_ev": 1.46, "notes_on_hse06": ["Here a carrier lies mainly on the film's atoms beyond the defect's first neighbours at charge +1 and 0, in a trap that the film has anyway or that the defect made."]}, {"charges": "0/−1", "above_valence_edge_in_hse06_ev": 1.34, "below_conduction_edge_in_hse06_ev": 3.94, "above_valence_edge_in_r2scan_ev": 0.65, "notes_on_hse06": ["Here a carrier lies mainly on the film's atoms beyond the defect's first neighbours at charge 0, in a trap that the film has anyway or that the defect made."]}, {"charges": "+1/−1", "above_valence_edge_in_hse06_ev": 1.96, "below_conduction_edge_in_hse06_ev": 3.32, "above_valence_edge_in_r2scan_ev": 1.06, "notes_on_hse06": ["Here a carrier lies mainly on the film's atoms beyond the defect's first neighbours at charge +1, in a trap that the film has anyway or that the defect made."]}], "states_in_hse06": [{"charge": "+1", "unpaired_electrons": 0, "carriers": "some trapped elsewhere in the film", "lowest_of_the_charges_tried_at_fermi_levels": "below 1.96 eV", "formation_energy_in_r2scan_ev": 0.34, "correction_included_in_hse06_ev": 0.34, "bonds_of_the_added_Br": "Zr at 2.69, Zr at 2.83, Zr at 2.87, Zr at 2.92 Å", "new_bonds_between_anions": ["O14–O36 at 1.44 Å"], "trapped_pairs": [{"what": "two holes, in a new bond", "mainly_on": [{"atom": "O14", "from_the_added_atom_angstrom": 6.3, "bonds": "O at 1.44, Zr at 2.23, Zr at 2.23 Å"}, {"atom": "O36", "from_the_added_atom_angstrom": 5.1, "bonds": "O at 1.44, Zr at 2.21, Zr at 2.29, Zr at 2.50 Å"}]}], "other_minima": [{"uncorrected_energy_over_this_in_hse06_ev": 0.89, "unpaired_electrons": 0, "carriers": "on or beside the defect"}], "unpaired_electrons_tried_in_either_method": [0, 2], "starts": {"HSE06": 4, "r²SCAN": 19}, "largest_force_ev_per_angstrom": 0.019, "relaxed_positions_of_atoms_that_moved_over_0.15_angstrom": {"O3": [9.94, 6.13, 8.45], "O5": [1.33, 9.22, 1.47], "O6": [8.8, 8.15, 9.57], "O7": [5.91, 11.0, 7.41], "O9": [9.77, 5.71, 2.35], "O10": [10.23, 3.26, 2.05], "O12": [8.13, 4.11, 5.57], "O13": [11.35, 8.66, 4.12], "O14": [6.22, 5.23, 3.96], "O19": [8.45, 4.22, 10.84], "O22": [10.19, 2.74, 4.58], "O23": [7.53, 6.58, 6.49], "O25": [4.32, 1.28, 6.38], "O26": [2.69, 5.55, 0.53], "O27": [3.44, 10.88, 4.62], "O32": [5.81, 7.9, 3.47], "O33": [5.18, 0.88, 9.68], "O34": [-0.34, 5.53, 4.56], "O35": [1.32, 6.79, 2.35], "O36": [7.49, 5.85, 3.67], "O40": [6.66, 6.61, 9.26], "O46": [8.03, 9.36, 6.16], "O50": [9.23, 12.21, 2.01], "O53": [7.6, 7.1, 0.86], "O56": [7.8, 1.62, 0.17], "O57": [8.84, 8.18, 3.98], "O61": [2.54, 10.87, 7.38], "O62": [4.53, 3.18, 3.81], "O65": [4.0, 6.06, 2.69], "O67": [4.98, 6.68, 6.17], "O68": [7.57, 2.82, 3.18], "Zr73": [6.1, 6.36, 2.04], "Zr78": [8.5, 6.04, 9.86], "Zr79": [10.38, 7.7, 2.61], "Zr84": [6.25, 3.16, 4.79], "Zr87": [6.08, 5.53, 7.56], "Zr91": [5.18, 7.99, 9.69], "Zr93": [3.87, 7.07, 4.48], "Zr94": [7.18, 7.9, 5.05], "Zr100": [0.74, 5.03, 1.32], "Zr103": [9.1, 4.22, 3.62], "Br109": [11.12, 6.86, 10.82]}}, {"charge": "0", "unpaired_electrons": 1, "carriers": "some trapped elsewhere in the film", "formation_energy_in_r2scan_ev": 1.8, "bonds_of_the_added_Br": "Zr at 2.71, Zr at 2.83, Zr at 2.87, Zr at 2.91 Å", "atoms_with_most_spin": [{"atom": "O36", "spin": 0.54, "from_the_added_atom_angstrom": 5.0, "bonds": "Zr at 2.13, Zr at 2.21, Zr at 2.38 Å"}, {"atom": "O14", "spin": 0.43, "from_the_added_atom_angstrom": 6.8, "bonds": "Zr at 2.14, Zr at 2.24, Zr at 2.54, Zr at 2.81 Å"}], "other_minima": [{"uncorrected_energy_over_this_in_hse06_ev": 0.8, "unpaired_electrons": 1, "carriers": "on or beside the defect"}, {"uncorrected_energy_over_this_in_hse06_ev": 0.87, "unpaired_electrons": 1, "carriers": "on or beside the defect"}], "unpaired_electrons_tried_in_either_method": [1], "starts": {"HSE06": 3, "r²SCAN": 21}, "largest_force_ev_per_angstrom": 0.026, "relaxed_positions_of_atoms_that_moved_over_0.15_angstrom": {"O3": [9.94, 6.13, 8.45], "O5": [1.33, 9.23, 1.48], "O6": [8.81, 8.16, 9.57], "O7": [5.9, 11.0, 7.39], "O9": [9.79, 5.73, 2.32], "O10": [10.21, 3.3, 2.04], "O13": [11.37, 8.65, 4.13], "O14": [5.71, 5.18, 4.01], "O19": [8.46, 4.22, 10.84], "O23": [7.54, 6.61, 6.5], "O25": [4.32, 1.36, 6.34], "O26": [2.67, 5.57, 0.49], "O27": [3.45, 10.87, 4.62], "O28": [9.26, -0.12, 4.66], "O32": [5.82, 7.91, 3.45], "O33": [5.17, 0.86, 9.67], "O34": [-0.34, 5.55, 4.55], "O35": [1.32, 6.79, 2.34], "O36": [7.62, 5.98, 3.62], "O38": [1.65, 8.12, 8.03], "O40": [6.67, 6.6, 9.27], "O46": [8.04, 9.36, 6.13], "O50": [9.21, 12.25, 2.03], "O53": [7.6, 7.09, 0.87], "O56": [7.81, 1.63, 0.17], "O57": [8.88, 8.28, 3.94], "O61": [2.6, 10.88, 7.37], "O62": [4.47, 2.89, 3.73], "O65": [3.95, 6.1, 2.6], "O67": [4.98, 6.68, 6.24], "O68": [7.5, 2.87, 3.18], "Zr78": [8.51, 6.06, 9.87], "Zr79": [10.4, 7.72, 2.59], "Zr84": [6.12, 3.21, 4.76], "Zr87": [6.09, 5.53, 7.57], "Zr94": [7.23, 7.88, 4.99], "Zr100": [0.76, 5.03, 1.33], "Zr103": [9.03, 4.28, 3.61], "Br109": [11.14, 6.86, 10.81]}}, {"charge": "−1", "unpaired_electrons": 0, "lowest_of_the_charges_tried_at_fermi_levels": "above 1.96 eV", "formation_energy_in_r2scan_ev": 2.46, "correction_included_in_hse06_ev": -0.16, "bonds_of_the_added_Br": "Zr at 2.73, Zr at 2.82, Zr at 2.88, Zr at 2.90 Å", "unpaired_electrons_tried_in_either_method": [0], "starts": {"HSE06": 2, "r²SCAN": 10}, "largest_force_ev_per_angstrom": 0.014, "relaxed_positions_of_atoms_that_moved_over_0.15_angstrom": {"O3": [9.97, 6.16, 8.45], "O4": [5.66, 4.54, 1.23], "O5": [1.33, 9.25, 1.48], "O6": [8.82, 8.19, 9.55], "O7": [5.83, 11.05, 7.33], "O8": [2.38, 5.83, 5.47], "O9": [9.79, 5.76, 2.34], "O10": [10.17, 3.33, 2.08], "O13": [11.36, 8.68, 4.13], "O14": [4.96, 4.76, 4.17], "O18": [5.7, 1.73, 1.13], "O19": [8.5, 4.28, 10.86], "O23": [7.52, 6.62, 6.51], "O26": [2.63, 5.63, 0.48], "O33": [5.12, 0.8, 9.64], "O34": [-0.41, 5.56, 4.54], "O35": [1.34, 6.83, 2.38], "O36": [7.47, 5.91, 3.61], "O38": [1.68, 8.19, 8.03], "O40": [6.68, 6.59, 9.28], "O45": [1.91, 4.33, 2.92], "O46": [8.01, 9.35, 6.11], "O50": [9.21, 12.26, 2.05], "O53": [7.6, 7.12, 0.84], "O56": [7.87, 1.71, 0.21], "O57": [8.87, 8.27, 3.93], "O62": [4.38, 2.42, 3.41], "O65": [4.0, 6.18, 2.51], "O67": [4.93, 6.58, 6.24], "Zr76": [7.05, 0.06, 9.01], "Zr78": [8.53, 6.08, 9.85], "Zr79": [10.4, 7.73, 2.59], "Zr87": [6.09, 5.52, 7.58], "Zr93": [3.86, 6.74, 4.45], "Zr94": [7.23, 7.83, 4.95], "Zr99": [1.08, 4.08, 4.87], "Zr100": [0.75, 5.06, 1.4], "Zr103": [8.87, 4.33, 3.66], "Zr104": [6.75, 3.23, 10.71], "Br109": [11.15, 6.88, 10.81]}}]}